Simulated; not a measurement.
{"formula": "C18H9F4N3O4", "space_group": "P-1", "property": "orbital make-up of the electronic states", "method": {"name": "r²SCAN+rVV10, with Löwdin's projections of the states", "program": "our DFT code", "known_error": "In our tests on 61 crystals, our DFT code and VASP agreed within 0.05 eV on a centre and 1 point on a share nine times in ten, but another choice of orbitals often changes a share by 10 to 60% of itself, and typically moves a centre by 0.1 eV, or by 0.3 for an early metal's d and 0.7 for a metal's p."}, "notes": ["Our DFT code projects the states on free atoms' orbitals, made orthogonal by Löwdin's method, and our own script averages over energy, so counts and shares are approximate.", "A shell's centre is the mean energy of the middle 80% of its filled states, over all its element's atoms, and its marks are the means around their 10% and 90% points. Its count includes its share of the bonds, so a formally empty shell has one too.", "What a shell has below the lowest energy that is counted, as in the 2s bands of N, O and F, is left out, so its count can be short.", "Energies are from the valence-band top, and states are counted down to −12 eV. A shell may have gaps between its marks, so its centre is a mean and needn't be a level. Weight in a distant band can pull a mark far out, and the centre too.", "The shares of the highest filled and the lowest empty state are means over any states that are degenerate with them. Those within 0.3 eV can differ, since a flatter band nearby can outweigh that state.", "The rest of the states lies in shells that aren't named, such as most elements' outer s, or in no orbital, as between the atoms.", "The remaining notes are on the crystal's structure and ground state.", "In a crystal of molecules, the gap in r²SCAN+rVV10 was typically 35 to 45% narrower than by G₀W₀ in our tests."], "values": {"filled_shells": {"C 2p": {"electrons_per_atom": 2.6, "centre_eV": -4.88, "lower_mark_eV": -9.5, "upper_mark_eV": -0.6}, "H 1s": {"electrons_per_atom": 0.7, "centre_eV": -5.5, "lower_mark_eV": -9.5, "upper_mark_eV": -2.1}, "O 2p": {"electrons_per_atom": 4.5, "centre_eV": -3.61, "lower_mark_eV": -7.8, "upper_mark_eV": -0.8}, "N 2p": {"electrons_per_atom": 2.9, "centre_eV": -5.3, "lower_mark_eV": -8.3, "upper_mark_eV": -1.2}, "F 2p": {"electrons_per_atom": 5.2, "centre_eV": -6.09, "lower_mark_eV": -9.3, "upper_mark_eV": -3.4}}, "shares_within_0.3_eV_of_the_valence_band_top_percent": {"C 2p": 70, "N 2p": 16, "F 2p": 6, "O 2p": 6, "the rest": 1}, "shares_within_0.3_eV_of_the_conduction_band_bottom_percent": {"C 2p": 71, "O 2p": 12, "N 2p": 12, "F 2p": 1, "H 1s": 1, "the rest": 3}, "shares_of_the_highest_filled_state_percent": {"C 2p": 65, "N 2p": 23, "O 2p": 8, "F 2p": 3, "the rest": 1}, "shares_of_the_lowest_empty_state_percent": {"C 2p": 71, "O 2p": 13, "N 2p": 12, "F 2p": 1, "H 1s": 1, "the rest": 3}}, "structure": {"cell": {"a": 6.889, "b": 11.461, "c": 11.805, "alpha": 61.27, "beta": 87.05, "gamma": 79.11}, "sites": [["C", "2i", 0.001, 0.3564, 0.4045], ["C", "2i", 0.0355, 0.4137, 0.7702], ["C", "2i", 0.0445, 0.5376, 0.1455], ["C", "2i", 0.0593, 0.506, 0.6408], ["C", "2i", 0.0837, 0.3082, 0.3208], ["C", "2i", 0.0915, 0.2727, 0.8148], ["C", "2i", 0.1027, 0.3997, 0.1907], ["C", "2i", 0.1405, 0.1527, 0.8523], ["C", "2i", 0.1576, 0.1606, 0.3751], ["C", "2i", 0.2826, 0.9845, 0.3261], ["C", "2i", 0.3048, 0.972, 0.2042], ["C", "2i", 0.3895, 0.7949, 0.1538], ["C", "2i", 0.4063, 0.5402, 0.8349], ["C", "2i", 0.414, 0.5494, 0.3288], ["C", "2i", 0.4425, 0.6369, 0.7106], ["C", "2i", 0.45, 0.6468, 0.2045], ["C", "2i", 0.4581, 0.4031, 0.8759], ["C", "2i", 0.4655, 0.4121, 0.3704], ["H", "2i", 0.012, 0.7152, 0.4947], ["H", "2i", 0.0615, 0.6092, 0.0455], ["H", "2i", 0.1243, 0.4673, 0.5774], ["H", "2i", 0.1668, 0.3624, 0.126], ["H", "2i", 0.1638, 0.0077, 0.1491], ["H", "2i", 0.1904, 0.0462, 0.8907], ["H", "2i", 0.1734, 0.9279, 0.3881], ["H", "2i", 0.4142, 0.0278, 0.1417], ["H", "2i", 0.4226, 0.9501, 0.3821], ["O", "2i", 0.1672, 0.0794, 0.4892], ["O", "2i", 0.2142, 0.1268, 0.2822], ["O", "2i", 0.362, 0.8748, 0.0397], ["O", "2i", 0.3688, 0.8292, 0.2474], ["N", "2i", 0.2446, 0.892, 0.7697], ["N", "2i", 0.3167, 0.827, 0.7261], ["N", "2i", 0.3974, 0.7764, 0.6595], ["F", "2i", 0.3204, 0.5856, 0.4118], ["F", "2i", 0.3174, 0.5809, 0.9169], ["F", "2i", 0.4101, 0.3199, 0.9948], ["F", "2i", 0.4234, 0.3246, 0.4891]], "relaxed_in": "r²SCAN+rVV10", "starting_structure": "a measured one from the Crystallography Open Database"}, "ground_state": {"method": "r²SCAN+rVV10", "program": "our DFT code", "energy_above_hull_meV_per_atom": 429, "magnetic_order": "none"}, "notes_on_the_results": {"notes": ["The remaining notes are on the crystal's structure and ground state.", "Its volume ends 6% smaller than in the measured structure from which it began. The calculation leaves out thermal and zero-point expansion."]}, "run_times": {"this_property": ["Our DFT code, r²SCAN+rVV10 single point with density of states (76 atoms, 36 k-points, 288-point k-mesh for the density of states): 8.0 min on 16 vCPUs (Intel Xeon)."]}}